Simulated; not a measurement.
{"formula": "In2Ge2O7", "space_group": "Fd-3m", "property": "point defect", "of": {"defect": "Sn on In's site"}, "method": {"name": "r²SCAN supercell at one k-point, searched from several starting structures in PBEsol, corrected for its size, and set against HSE06's band edges", "program": "VASP 6.6.1, with our DFT code for the band edges and the permittivity, and pydefect 0.10.1 for the correction", "known_error": "Twenty donors' levels were 0.15 eV from measured ones on average, but the seven deeper than 0.1 eV were 0.4 off and the worst 1.4; formation energies were 0.5 eV off for Schottky and Frenkel pairs, nearly all in halides, and a like calculation of neutral oxygen vacancies was 0.8 eV off."}, "notes": ["Charges from +1 to −1 were calculated, in a supercell of 88 atoms whose images lie 9.7 Å apart. There, at one mean-value k-point, away from Γ, VASP relaxed eleven defect structures with PBEsol, and then, with r²SCAN, the best at each charge that the defect held. A relaxation stops, often at its first step in the second functional, once it is predicted to gain under 4 meV more in the first or 8 meV in the second, and that gain is counted. One that runs out of steps may have up to 50 meV left. The size correction (after Kumagai and Oba) uses a static permittivity of 19.8.", "The remaining notes are on the crystal's structure and ground state.", "The gap of an oxide of Zn, Cd, In or tetravalent Sn in r²SCAN is often half the real one."], "caution": "Some of these results are doubtful; see the notes after them.", "values": {"host_band_gap_eV": 3.09, "stable_charges": [1, 0], "further_charges_may_be_stable": true, "transition_levels": [{"charges": "+1/0", "above_valence_band_eV": null, "below_conduction_band_eV": null}], "formation_energy_with_fermi_level_at_valence_band_top_eV": {"+1": -2.03, "0": null, "-1": 4.89}, "formation_energy_with_fermi_level_in_mid_gap_eV": -0.49, "growth_for_these_energies": {"favours_the_defect": "most", "chemical_potentials_from_elements_at_0_K_eV": {"Sn": -0.15, "In": -0.58}, "in_equilibrium_with": ["elemental Ge", "solid GeO₂ from the Materials Project", "solid SnO₂ from the Materials Project"]}, "unpaired_electrons": {"+1": 0, "0": 1}}, "structure": {"origin_choice": 2, "cell": {"a": 9.738}, "sites": [["In", "16c", 0, 0, 0], ["Ge", "16d", 0.5, 0.5, 0.5], ["O", "8a", 0.125, 0.125, 0.125], ["O", "48f", 0.4214, 0.125, 0.125]], "relaxed_in": "r²SCAN", "starting_structure": "a calculated one from the Materials Project"}, "ground_state": {"method": "r²SCAN", "program": "our DFT code", "energy_above_hull_meV_per_atom": 0, "magnetic_order": "none"}, "notes_on_the_results": {"notes": ["Aligned by the mean electrostatic potential, HSE06's valence-band top lies 0.80 eV below r²SCAN's, and its conduction-band bottom 0.21 eV above r²SCAN's, whose gap is 2.07 eV with the supercell's settings. Unless it is said below, a deep level stays put while those edges move, so its depth changes by that edge's shift.", "It isn't known whether the defect can turn negative.", "At a charge of +1, it has 8 O at 2.04 to 2.35 Å, where In had 8 O at 2.11 to 2.40 Å. At a charge of 0 the defect has the localised electron. 38% of its orbital is on one Sn, with 14% in all on two O nearby. The Sn's 8 bonds to O, of 2.04 to 2.35 Å, lengthen by between 0.07 and 0.11 Å.", "At a charge of −1 the extra electrons spread widely from each of the search's usual starting structures that settled in PBEsol, whose conduction band lies too low. So four distorted starting structures were relaxed again at a k-point where that band lies 1.35 eV higher. The lowest structure that kept those electrons localised was relaxed in r²SCAN at the usual k-point, and kept them there too.", "These further numbers aren't settled. The distortion that traps the electron costs 0.92 eV, so that its light would peak at 2.10 eV.", "At a charge of 0 the electron is loosely trapped. In our tests such ones came out up to 1.1 eV deeper than in HSE06, so that charge's energy and levels aren't settled.", "These numbers aren't settled, and are only for information. With the Fermi level at the valence-band top, the formation energy came out at 0.99 eV at a charge of 0. A localised carrier's energy is from an orbital of the distorted cell without it, and moves with its band edge from r²SCAN to HSE06. Counted from the valence-band top, the runs put the level (+1/0) at 3.02 eV.", "O₂ is taken as no richer than at 1000 K and 1 bar, and all else is at 0 K. With the Fermi level less than 2.03 eV above the valence-band top its energy is below zero, so it would form until it had pushed the Fermi level back.", "Only the nearest neighbours are listed, so longer bonds may be left out. HSE06 often makes so wide a gap too narrow, by a few tenths of an eV or, in the widest, by over 2 eV, so levels may lie further from one edge or both than is given, and one just inside the true gap may be missed. The edges' error also passes into the formation energies of charged states, and of those with a shallow or localised carrier."]}, "run_times": {"this_property": ["Our DFT code, r²SCAN single point (22 atoms, 4×4×4 k-mesh): 5 s on 4 vCPUs (AMD EPYC 9R45).", "Our DFT code, HSE06 single point with band energies (22 atoms, 4×4×4 k-mesh, bands at 1 k-point): 37 s on 16 vCPUs (AMD EPYC).", "Our DFT code, r²SCAN single point with band energies (22 atoms, 5×5×5 k-mesh, bands at 4 k-points): 7 s on 4 vCPUs (AMD EPYC 9R45).", "Our DFT code, r²SCAN DFPT Γ-point phonons, permittivity and Born charges with their ground state (22 atoms, 4×4×4 k-mesh, further k-points of its own for the field's response): 2.2 min on 4 vCPUs (Intel Xeon).", "pydefect, finite-size charge corrections, 15 runs: 2 to 5 s each on 4 vCPUs, summing to 44 s.", "Its runs, timed or not, include those on the perfect crystal, and any on an element, but not those behind its hull of competing phases."]}}